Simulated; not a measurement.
{"formula": "C11H13NO3", "space_group": "P-1", "property": "relaxed structure and formation energy", "method": {"name": "r²SCAN+rVV10", "program": "dft", "known_error": "On molecular and organic crystals with hydrogen in our tests, none with a Hubbard U, it put 14 formation energies 0.1 eV per atom below their measured enthalpies, and made volumes 5% too small, on average. Its competing phases and elements may have used any of our builds. Put on one zero, their energies agreed within 0.13 meV per atom in nine of ten, but about one magnetic run in fifty ended in another state."}, "notes": ["The hull is built from a list of measured and predicted phases of these elements, in the same method. Most of those were relaxed by a learned potential and then loosely by DFT, which in a few left the potential's cell as it was.", "The formation energy leaves out zero-point energy, which matters with so much hydrogen, and in our tests those of compounds rich in N–H bonds lay 0.06 to 0.19 eV per atom below their measured enthalpies.", "The cohesive energy is relative to free atoms, and not to free molecules.", "An organic compound can lie far above the hull and still keep, since its bonds change only over high barriers.", "The groups are judged by their atoms' distances, and leave out bonds to metals.", "A label such as C1 counts that element's sites, in the structure's order.", "The formation energy is relative to graphite, H₂ molecules, O₂ molecules and N₂ molecules.", "Our list of phases has no other structure of this formula, so none was compared.", "In a crystal of molecules, the gap in r²SCAN+rVV10 was typically 35 to 45% narrower than by G₀W₀ in our tests."], "structure": {"cell": {"a": 4.697, "b": 5.703, "c": 18.077, "alpha": 90, "beta": 84.42, "gamma": 91.27}, "sites": [["C", "2i", 0.015, 0.1944, 0.0747], ["C", "2i", 0.0025, 0.4359, 0.6554], ["C", "2i", 0.0328, 0.9726, 0.8029], ["C", "2i", 0.1006, 0.0284, 0.1242], ["C", "2i", 0.1142, 0.7409, 0.5552], ["C", "2i", 0.1368, 0.2646, 0.7047], ["C", "2i", 0.1993, 0.6478, 0.9043], ["C", "2i", 0.2191, 0.5362, 0.5956], ["C", "2i", 0.2465, 0.8133, 0.7815], ["C", "2i", 0.3211, 0.8518, 0.0998], ["C", "2i", 0.3302, 0.6519, 0.832], ["H", "2i", 0.0891, 0.4237, 0.3091], ["H", "2i", 0.1159, 0.1952, 0.0181], ["H", "2i", 0.1786, 0.6485, 0.3681], ["H", "2i", 0.2632, 0.8365, 0.2521], ["H", "2i", 0.2086, 0.9406, 0.4697], ["H", "2i", 0.2355, 0.6736, 0.1101], ["H", "2i", 0.2649, 0.5234, 0.9444], ["H", "2i", 0.2932, 0.4041, 0.5548], ["H", "2i", 0.3483, 0.8184, 0.7251], ["H", "2i", 0.3859, 0.8697, 0.0404], ["H", "2i", 0.4149, 0.5965, 0.6188], ["H", "2i", 0.5122, 0.8717, 0.1295], ["H", "2i", 0.497, 0.5304, 0.8144], ["O", "2i", 0.1045, 0.1531, 0.4237], ["O", "2i", 0.2818, 0.7988, 0.4952], ["O", "2i", 0.3983, 0.2486, 0.7036], ["N", "2i", 0.0506, 0.8624, 0.2487]], "relaxed_in": "r²SCAN+rVV10", "before_relaxation": {"source": "a measured one from the Crystallography Open Database", "space_group": "P-1", "cell": {"a": 4.776, "b": 6.185, "c": 18.275, "alpha": 86.2, "beta": 83.02, "gamma": 88.45}, "sites": [["C", "2i", 0.0147, 0.1877, 0.079], ["C", "2i", 0.031, 0.4576, 0.6576], ["C", "2i", 0.0519, 0.9907, 0.8008], ["C", "2i", 0.0898, 0.0197, 0.1279], ["C", "2i", 0.1294, 0.7472, 0.5554], ["C", "2i", 0.1616, 0.2852, 0.7061], ["C", "2i", 0.194, 0.6637, 0.9006], ["C", "2i", 0.2412, 0.5563, 0.5974], ["C", "2i", 0.2631, 0.8406, 0.7803], ["C", "2i", 0.3113, 0.8529, 0.1038], ["C", "2i", 0.3342, 0.6773, 0.8307], ["H", "2i", 0.0521, 0.429, 0.312], ["H", "2i", 0.1085, 0.1994, 0.0313], ["H", "2i", 0.1193, 0.6058, 0.3646], ["H", "2i", 0.189, 0.819, 0.2542], ["H", "2i", 0.201, 0.914, 0.474], ["H", "2i", 0.2352, 0.7106, 0.1142], ["H", "2i", 0.2402, 0.5535, 0.9344], ["H", "2i", 0.304, 0.4467, 0.5632], ["H", "2i", 0.3572, 0.8496, 0.7326], ["H", "2i", 0.3683, 0.8759, 0.0517], ["H", "2i", 0.4044, 0.6001, 0.6192], ["H", "2i", 0.4716, 0.866, 0.1301], ["H", "2i", 0.4767, 0.5773, 0.817], ["O", "2i", 0.0821, 0.1521, 0.4215], ["O", "2i", 0.2743, 0.8021, 0.4941], ["O", "2i", 0.4164, 0.2708, 0.708], ["N", "2i", 0.0225, 0.8428, 0.2513]]}}, "values": {"formation_energy_eV_per_atom": -0.313, "energy_above_hull_meV_per_atom": 130, "cohesive_energy_eV_per_atom": 4.9, "band_gap_eV": 3.73, "gap_is_direct": false, "least_direct_gap_eV": 4.09, "density_g_per_cm3": 1.43, "volume_Å3_per_atom": 8.6, "magnetic_order": "none", "covalent_groups_of_non_metals_per_formula_unit": {"C11H13NO3": 1}, "dimensions_of_bonding": 0, "is_polar": false, "nearest_neighbours_Å": {"H–O": 1.01, "H–N": 1.02, "C–H": 1.08, "C–O": 1.23, "C–C": 1.39}, "neighbours": {"C1, C7, C9 and C11": "1 H at 1.08 to 1.09 Å and 2 C at 1.39 to 1.40 Å (C–C–C 120 to 122°)", "C2 and C8": "2 H at 1.09 to 1.10 Å (104 to 105° apart) and 2 C at 1.49 to 1.51 Å (C–C–C 112 to 114°)", "C3": "2 C at 1.40 Å and 1 N at 1.41 Å", "C4": "3 C (2 at 1.40 and 1 at 1.50 Å)", "C5": "2 O at 1.23 and 1.31 Å (123° apart) and 1 C at 1.49 Å", "C6": "1 O at 1.23 Å, 1 N at 1.36 Å and 1 C at 1.51 Å", "C10": "3 H at 1.09 Å and 1 C at 1.50 Å", "H1, H2, H3, H6, H7, H8, H9, H10, H11, H12 and H13": "1 C at 1.08 to 1.10 Å", "H4": "1 N at 1.02 Å, facing 1 O at 1.92 Å (N–H···O 158°)", "H5": "1 O at 1.01 Å, facing 1 O at 1.58 Å (O–H···O 175°)", "O1 and O3": "1 C at 1.23 Å", "O2": "1 H at 1.01 Å and 1 C at 1.31 Å", "N": "1 H at 1.02 Å and 2 C at 1.36 and 1.41 Å (C–N–C 124°)"}, "lowest_mixture_of_other_formulas": [{"formula": "C", "share_of_atoms": 0.357}, {"formula": "NH3·H2O", "space_group": "Pbca", "share_of_atoms": 0.25, "formation_energy_eV_per_atom": -0.675}, {"formula": "H2O", "space_group": "R-3", "share_of_atoms": 0.214, "formation_energy_eV_per_atom": -1.067, "structure_is_from": "the Materials Project"}, {"formula": "CH4", "space_group": "I-43m", "share_of_atoms": 0.179, "formation_energy_eV_per_atom": -0.258, "structure_is_from": "the Materials Project"}], "energy_above_that_mixture_meV_per_atom": 130}, "measured": ["The calculation began from the structure of COD 2225657 (Gowda et al., Acta Crystallographica E, 2010, doi:10.1107/S1600536810010329)."], "notes_on_the_results": {"notes": ["DFT reaches this structure both by itself and after a learned potential has taken the relaxation's first steps. No distortion of lower symmetry was looked for, except any that an order of spins or orbitals brings, so the crystal may be unstable against one.", "Its volume ends 10% smaller and its cell's b ends 8% shorter than in the measured structure from which it began. The calculation leaves out thermal and zero-point expansion.", "The strongest bonds, judged by their lengths, form separate C₁₁H₁₃O₃N groups, and the shortest contact between those is H–O at 1.58 Å. Between atoms other than H it is O–O at 2.59 Å.", "No moments survive from a start with parallel spins.", "The band gap is indirect, from the zone-boundary point k = (0.5, 0, 0) to the zone-boundary point k = (0, 0.5, 0). The least direct gap lies at the zone-boundary point k = (0, 0.5, 0). Here k is in the reciprocal axes of the conventional cell."]}, "run_times": {"relaxation_and_ground_state": ["The learned potential PET-MAD, first guess at the structure, which DFT may not use (56 atoms): 35 s on 4 vCPUs (Intel Xeon).", "r²SCAN+rVV10 single point, 2 runs (56 atoms, 18 k-points, spin-polarised): 15 to 16 s each on 16 vCPUs (Intel Xeon).", "r²SCAN+rVV10 relaxation, 5 runs (56 atoms): from 7 s (18 k-points, 2 steps) to 24 s (80 k-points, 2 steps) on 16 vCPUs, summing to 72 s.", "r²SCAN+rVV10 single point with band energies, 2 runs (56 atoms, 20 k-points): 14 s (bands at 29 k-points) and 17 s (bands at 79 k-points) on 16 vCPUs (Intel Xeon).", "Together these used 38 vCPU-minutes."]}}